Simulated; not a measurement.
{"formula": "ZnCN2", "space_group": "I-42d", "property": "elastic stiffness", "method": {"name": "r²SCAN, from the stresses under strains of about 1% with the atoms relaxed, at 0 K", "program": "dft", "known_error": "In our tests of r²SCAN on semiconductors and insulators without moments, the bulk modulus was typically 6% from the measured one (167 crystals), and the shear modulus 4%, mostly too high (57)."}, "notes": ["The constants are the independent ones, in Voigt's notation, with x along a and y in the plane of a and b.", "The first three moduli are a polycrystal's, as Hill's means of Reuss's and Voigt's bounds, and they give the sound speeds and the Debye temperature. The hydrostatic bulk modulus is a single crystal's, in the limit of zero pressure. The minimum conductivity is Cahill's estimate of what vibrations alone would carry in the same solid fully disordered, at high temperature, and isn't the crystal's.", "An elastically stable crystal can still have unstable vibrations.", "The remaining notes are on the crystal's structure and ground state.", "The gap in r²SCAN is typically 20 to 30% too narrow, by our tests."], "caution": "Some of these results are doubtful; see the notes after them.", "values": {"bulk_modulus_GPa": 79.4, "shear_modulus_GPa": 23.8, "young_modulus_GPa": 65.0, "poisson_ratio": 0.36, "elastically_stable": true, "elastic_constants_GPa": {"C11": 80.8, "C12": 51.4, "C13": 97.7, "C33": 253, "C44": 23.8, "C66": 26.9}, "density_g_per_cm3": 3.35, "hydrostatic_bulk_modulus_GPa": 58.0, "bulk_modulus_bounds_GPa": [58.0, 101], "shear_modulus_bounds_GPa": [21.6, 26.1], "universal_anisotropy_index": 1.8, "bulk_over_shear_modulus": 3.33, "young_moduli_along_x_y_z_GPa": [38.7, 38.7, 108], "linear_compressibilities_along_x_y_z_per_TPa": [10.8, 10.8, -4.42], "longitudinal_sound_speed_km_per_s": 5.76, "transverse_sound_speed_km_per_s": 2.67, "mean_sound_speed_km_per_s": 3.0, "debye_temperature_K": 380, "minimum_lattice_thermal_conductivity_W_per_m_K": 1.1}, "structure": {"cell": {"a": 8.785, "c": 5.412}, "sites": [["Zn", "8d", 0.0464, 0.25, 0.125], ["C", "8d", 0.5686, 0.25, 0.125], ["N", "16e", 0.0724, 0.6913, 0.4201]], "relaxed_in": "r²SCAN", "starting_structure": "a measured one from the Crystallography Open Database"}, "ground_state": {"method": "r²SCAN", "program": "dft", "energy_above_hull_meV_per_atom": 0, "magnetic_order": "none"}, "notes_on_the_results": {"notes": ["The crystal is so anisotropic that its polycrystal's bulk modulus, and what follows from that, is only a rough guide.", "The remaining notes are on the crystal's structure and ground state.", "Learned potentials relaxed some other structures of this formula and put them higher, and DFT didn't calculate them, so one may still be lower."]}, "run_times": {"this_property": ["r²SCAN relaxation in a fixed cell for the elastic constants, 4 runs (16 atoms, 96 k-points): from 18 s (6 steps) to 30 s (7 steps) on 16 vCPUs (AMD EPYC), summing to 92 s.", "r²SCAN relaxation in a fixed cell for the elastic constants (16 atoms, 96 k-points, 2 steps): 26 s on 4 vCPUs (Intel Xeon).", "Together these used 26 vCPU-minutes."]}}